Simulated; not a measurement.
{"formula": "Ag2ScInO4", "space_group": "P-3m1", "property": "point defect", "of": {"defect": "Mg on In's site"}, "method": {"name": "r²SCAN supercell at one k-point, searched from several starting structures in PBEsol, relaxed in VASP, given its energies by single points in our DFT code, corrected for its size, and set against HSE06's band edges", "program": "VASP 6.6.1 for the supercells' structures, with our DFT code for their energies, our DFT code for the band edges and the permittivity, and pydefect 0.10.1 for the correction", "known_error": "Twenty-four acceptors' levels were 0.26 eV from measured ones on average, and mostly too deep; formation energies were 0.5 eV off for Schottky and Frenkel pairs, nearly all in halides, and a like calculation of neutral oxygen vacancies was 0.8 eV off. All those tests but the oxygen vacancies' had VASP's energies for the supercells, and not our DFT code's. The cells weren't relaxed again in our DFT code, which would usually change the energies only slightly."}, "notes": ["Charges from +1 to −1 were calculated, in a supercell of 72 atoms whose images lie 9.7 Å apart. There, at one mean-value k-point, away from Γ, VASP relaxed eight defect structures with PBEsol, and then, with r²SCAN, the best at each charge that the defect held. A relaxation stops, often at its first step in the second functional, once it is predicted to gain under 4 meV more in the first or 8 meV in the second, and that gain is counted. One that runs out of steps may have up to 50 meV left. The size correction (after Kumagai and Oba) uses a static permittivity of 7.9 to 11.8 by axis.", "Only the nearest neighbours are listed, so longer bonds may be left out.", "The remaining notes are on the crystal's structure and ground state.", "r²SCAN puts Cu's and Ag's filled d levels too high, so such a compound's gap is typically 0.8 to 1.5 eV too narrow, and can close."], "caution": "Some of these results are doubtful; see the notes after them.", "structure": {"cell": {"a": 3.243, "c": 12.524}, "sites": [["Ag", "2d", "1/3", "2/3", 0.246], ["Sc", "1a", 0, 0, 0], ["In", "1b", 0, 0, 0.5], ["O", "2d", "1/3", "2/3", 0.0805], ["O", "2d", "1/3", "2/3", 0.4126]], "relaxed_in": "r²SCAN", "starting_structure": "a calculated one from the Open Quantum Materials Database"}, "values": {"host_band_gap_eV": 2.18, "stable_charges": [0, -1], "further_charges_may_be_stable": true, "transition_levels": [{"charges": "0/-1", "above_valence_band_eV": null, "below_conduction_band_eV": null}], "formation_energy_with_fermi_level_at_valence_band_top_eV": {"0": null, "-1": 1.55}, "formation_energy_with_fermi_level_in_mid_gap_eV": 0.46, "growth_for_these_energies": {"chemical_potentials_from_elements_at_0_K_eV": {"Mg": -5.26, "In": -3.59}, "in_equilibrium_with": ["elemental Ag", "solid AgInO₂ from the Materials Project", "solid In₂O₃ from the Materials Project", "solid MgO from the Materials Project"]}}, "ground_state": {"method": "r²SCAN", "program": "our DFT code", "energy_above_hull_meV_per_atom": 3, "magnetic_order": "none"}, "notes_on_the_results": {"notes": ["Aligned by the mean electrostatic potential, HSE06's valence-band top lies 0.64 eV below r²SCAN's, and its conduction-band bottom 0.29 eV above r²SCAN's, whose gap is 1.26 eV with the supercell's settings. Unless it is said below, a deep level stays put while those edges move, so its depth changes by that edge's shift.", "The formation energies and levels are from single points in our DFT code with r²SCAN, at the same k-point, on the structures that VASP relaxed: the perfect cell's and the defect's at a charge of −1. The elements' energies are our DFT code's too, as the chemical potentials are. The structures, the spins, the orbitals that decide which states count, the trapped hole's binding and the band masses are VASP's. So are r²SCAN's own gap and band edges above.", "The level (0/−1) isn't settled: at a charge of 0, the search for a trapped hole found only one that has at most a quarter of its orbital on any one atom, and whose depth this method can't give. Such a carrier can still be a small polaron that one atom shares with its neighbours. By r²SCAN or r²SCAN+rVV10, with the self-interaction taken out, most that we examined had over two thirds of their orbital on seven atoms. It isn't known whether the defect can turn positive.", "At a charge of −1, it has 6 O at 2.12 Å, where In had 6 O at 2.17 Å.", "By these energies the crystal can't form from O₂ at 1000 K and 1 bar (−1.10 eV for O), so, of the growths that its competing phases allow, the one that needs the least of that gas is taken, whether or not it is the best. These energies put the crystal 3 meV per atom above its competing phases of other formulas, which is within the functional's error, so it is taken as level with them, which narrows the chemical potentials' range or fixes them.", "These further numbers aren't settled. At a charge of 0 the search for a trapped hole found one that is bound by 0.31 eV, but only 19% of it lies on its leading atom. The distortion that traps the hole costs 0.45 eV, so that its light would peak at 1.42 eV.", "These numbers aren't settled, and are only for information. With the Fermi level at the valence-band top, the formation energy came out at 1.45 eV or less at a charge of 0. A bound isn't a run's energy, but that of the next charge with a weakly bound carrier added.", "With the Fermi level less than 0.63 eV below the conduction-band bottom its energy is below zero, so it would form until it had pushed the Fermi level back."]}, "run_times": {"this_property": ["Our DFT code, r²SCAN single point (8 atoms, 98 k-points): 7 s on 4 vCPUs (Intel Xeon).", "Our DFT code, HSE06 single point with band energies (8 atoms, 225 k-points, bands at 2 k-points): 63 s on 16 vCPUs (AMD EPYC).", "Our DFT code, r²SCAN single point with band energies (8 atoms, 225 k-points, bands at 4 k-points): 7 s on 4 vCPUs (Intel Xeon).", "Our DFT code, r²SCAN DFPT Γ-point phonons, permittivity and Born charges with their ground state (8 atoms, 225 k-points, further k-points of its own for the field's response): 25 s on 16 vCPUs (AMD EPYC).", "pydefect, finite-size charge corrections, 10 runs: 2 s each on 4 vCPUs (Intel Xeon), summing to 20 s.", "Our DFT code, r²SCAN single point, 2 runs (72 atoms, 1 k-point): 21 s (charged cell) and 25 s on 4 vCPUs (Intel Xeon).", "Its runs, timed or not, include those on the perfect crystal, and any on an element, but not those behind its hull of competing phases."]}}